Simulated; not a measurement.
{"material": "amorphous Ti₀.₈B₀.₂O₁.₆₃N₀.₁₈ on SiGe", "family": "amorphous insulators on silicon, germanium and other cubic channels", "design": {"channel": "SiGe", "host": "Ti", "guest": "B", "share": 0.2, "nitrogen": 0.1}, "what": "band alignment of amorphous Ti₀.₈B₀.₂O₁.₆₃N₀.₁₈ and SiGe(001), as the mean of 10 stacks", "method": "A stack is periodic, with two abrupt interfaces on SiGe(001), and has no native oxide, interlayer or hydrogen. No fixed charge is added. The insulator has just enough extra anions to take the electrons of the faces' cut bonds. The channel is an unstrained, ordered cell of eight atoms, and not a random alloy. The insulator was melted and quenched between the faces by the learned potential PET-MAD, with every mass set to 25 u, under restraints that keep the channel whole, its back bonds free of anions, the anions apart and the film unpolarised. Then r²SCAN relaxed it for up to about eight steps at one k-point, with the channel's inner planes held, and lined up the two sides by the potentials at their atoms. The insulator's edges are medians over 6 cells of the glass alone, which PET-MAD quenched and r²SCAN relaxed. They are from PBE0 with 1/ε∞ of exact exchange, in one snapshot of PET-MAD's zero-point and 300 K vibrations. The channel's edges are HSE06's at r²SCAN's lattice, with the valence edge raised as spin–orbit coupling raises r²SCAN's. The code is our DFT code, but for the channel's lattice and spin–orbit shift and the glass's ε∞, which are VASP's. VASP is version 6.6.1, in our patched build r9 for the channel, and our patched build r10 for the permittivity. Stacks and cells of the glass are tested by their structures, with limits of our own, and those that fail are left out of the means. A stack fails if no chain of bonds leads through its insulator, if it holds a molecule of N₂, or if it partly crystallised. A cell of the glass fails for either of the last two reasons, and also counts as partly crystallised if neighbouring cations' bond-order vectors q₆ overlap by over 0.5 on average. One with a bond between two anions is also run in r²SCAN on 2×2×2 k-points, and fails unless it has a gap of at least 0.5 eV there. Any that fail several tests are counted under only one. The method's own check against measurements was made without these tests. In 1 of the 6 cells of the glass that count, the relaxation stopped with a force of over 0.1 eV/Å left. The largest is 0.39 eV/Å. In 6 of the 6 cells of the glass that count, the conduction edge passes over a different number of empty levels in the snapshot than at rest, so its shift with the vibrations is partly a change of level. PET-MAD gives forces in two ways, as the gradient of its energy and by a quicker direct prediction, which needn't agree with it. The glass alone was quenched with the gradient. The stacks, and the glasses in the method's own check against measurements, were quenched with the direct forces. On average, the middles of the stacks' films are 102% as dense as the glass. The optical permittivity is from r²SCAN in VASP.", "check_against_measurements": {"summary": "This method failed its check, against internal photoemission from one group on 12 channels and photoemission from seven groups on silicon. Between channels, a change in the insulator's conduction edge over the channel's valence edge was 0.68 eV off (root mean square), where 0.5 was allowed and predicting no change gives 0.70. A change of insulator was 0.69 eV off for electrons, against 0.64, and 0.87 for holes, against 0.92. Without silica, both were about twice as far off as predicting no change. Against internal photoemission, the conduction edges of insulators other than silica lay 0.5 eV too low on silicon, on average, and 0.5 eV too high on germanium. Barriers for holes were 0.7 eV too high on average, and Al₂O₃'s and HfO₂'s on silicon 0.9 to 2.3 eV too high. Nine of the alloy channels weren't compared, SiGe among them. The channel's gap, which the barrier for electrons subtracts, is unchecked, as are the density, the permittivity and the bonds.", "properties": {}}, "caveats": ["The potential feels no long-range field, and it sets where the ions near the interface end up, and so the interface's dipole. Melting eight pairs again in r²SCAN moved their mean barriers by up to 0.7 eV, and the standard errors leave that out.", "A stack has a gap if r²SCAN gives it over 0.3 eV at its one k-point. The others are averaged in, and the mean is unsound if they are the majority.", "By our own rule, a cell is partly crystallised if its cations' strongest Bragg peak is over half a perfect crystal's. Glassy ones have 0.15 to 0.4 of it, and some lie between.", "The hybrid's gaps of these glasses can miss those of real films by about 2 eV either way. Silica's is 9.9 eV against a measured 8.9 (Afanas'ev and Stesmans, 2000)."], "percent_of_stacks_with_a_gap": 40.0, "channel_gap_ev": 0.881, "values": {"electron_barrier_ev": null, "hole_barrier_ev": null, "insulator_gap_ev": 4.434, "density_g_cm3": 2.95, "optical_permittivity": 4.267}, "standard_errors_of_sampling": {"electron_barrier_ev": 0.134, "hole_barrier_ev": 0.132, "insulator_gap_ev": 0.064, "density_g_cm3": 0.039, "optical_permittivity": 0.091}, "standard_deviation_between_stacks_ev": 0.396, "with_the_glass_edges_from": {"r2scan": {"electron_barrier_ev": null, "hole_barrier_ev": null}, "hse06": {"electron_barrier_ev": null, "hole_barrier_ev": null}, "dielectric_dependent_pbe0_at_rest": {"electron_barrier_ev": null, "hole_barrier_ev": null}}, "tests_of_the_structures": {"stacks": {"calculated": 10, "passed": 10}, "cells_of_the_glass": {"calculated": 6, "passed": 6}}, "definitions": "The barrier for holes is the channel's valence edge less the insulator's, and that for electrons is the insulator's conduction edge less the channel's. By our own rule, the glass's valence edge passes over one filled level for every 20 anions, which in oxides usually puts it 0.2 to 0.7 eV under the highest, and with nitrogen can put it further. Its conduction edge passes over up to as many empty levels that are spread over fewer than ten atoms.", "notes_on_the_results": {"why_null": "Most of this design's stacks have no gap, so charge can cross their interfaces and pin the line-up. The mean barriers are left null, as are those of each stack with no gap."}, "run_times": ["r²SCAN and HSE06 on the channel's crystal in our DFT code (8 atoms): 40 s on 16 vCPUs (AMD EPYC).", "melt and quench of the insulator on the channel with PET-MAD, 10 runs (230 atoms): 564 to 1,484 s each on 16 vCPUs (AMD EPYC, Intel Xeon).", "r²SCAN relaxation of the stack in our DFT code, 10 runs (230 atoms): 189 to 808 s each on 16 vCPUs (AMD EPYC, Intel Xeon).", "melt, quench and vibrations of the glass with PET-MAD, on its energy's gradient, 6 runs (112 atoms): 3,371 to 3,524 s each on 4 vCPUs (AMD EPYC).", "r²SCAN relaxation of the glass in our DFT code, 6 runs (112 atoms): 253 to 934 s each on 16 vCPUs (AMD EPYC, Intel Xeon).", "levels of the glass in our DFT code, once with HSE06 and twice with dielectric-dependent PBE0, 6 runs (112 atoms): 354 to 699 s each on 16 vCPUs (AMD EPYC, Intel Xeon)."]}